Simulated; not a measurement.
{"formula": "SrSnSi3O9", "space_group": "P-6c2", "property": "Seebeck coefficient against doping and temperature", "of": {"carriers": "holes"}, "method": {"name": "Boltzmann equation at a constant relaxation time, on HSE06's bands with spin–orbit coupling, as our own script fitted them to its levels and r²SCAN's", "program": "The DFT code and BoltzTraP2 26.3.1", "known_error": "In our only tests with gaps over 1 eV in r²SCAN, on three oxides and TiCoSb, whose gaps reach 2.2 eV, it fell short of all 14 measured coefficients, typically by a third. Our checks add no k-points between the lines that a note describes, so a value can occasionally be off by several times what they show, above all where many bands cross near an edge, as in a supercell."}, "notes": ["Each mass is that of one parabolic band with as many holes and the same conductivity or Seebeck coefficient.", "The values without an axis are for grains of all orientations side by side.", "While one sign of carrier conducts, the coefficient depends on how the relaxation time changes with energy, and not on its length. The second set of values has scattering in proportion to the density of states, which in doped crystals missed measurements by more, nearly always falling short, and sometimes had the wrong sign.", "Doping only moves the Fermi level in the static crystal's bands, which is crude at 10²¹ per cm³. Phonon drag and polarons are left out, and whether the crystal can be so doped or so heated isn't calculated.", "The remaining notes are on the crystal's structure and ground state.", "The gap in r²SCAN is typically 20 to 30% too narrow, by our tests."], "caution": "Some of these results are doubtful; see the notes after them.", "values": {"net_doping_per_cm3": [1e+18, 1e+19, 1e+20, 1e+21], "seebeck_coefficient_microvolt_per_K": {"300 K": [706, 508, 309, 112], "600 K": [760, 561, 363, 164], "900 K": [792, 593, 395, 196]}, "seebeck_coefficient_with_scattering_by_density_of_states_microvolt_per_K": {"300 K": [707, 508, 310, 111], "600 K": [748, 550, 351, 147], "900 K": [770, 572, 373, 171]}, "seebeck_coefficient_by_axis_microvolt_per_K": {"a": {"300 K": [696, 498, 299, 98], "600 K": [746, 548, 349, 152], "900 K": [788, 590, 392, 197]}, "c": {"300 K": [713, 514, 316, 120], "600 K": [766, 568, 369, 170], "900 K": [793, 595, 396, 196]}}, "conductivity_over_relaxation_time_1e18_per_ohm_m_s": {"300 K": [0.0081, 0.081, 0.81, 7.5], "600 K": [0.0069, 0.069, 0.69, 6.4], "900 K": [0.0057, 0.057, 0.57, 5.2]}, "conductivity_over_relaxation_time_by_axis_1e18_per_ohm_m_s": {"a": {"300 K": [0.0045, 0.045, 0.45, 3.9], "600 K": [0.0035, 0.035, 0.35, 3.1], "900 K": [0.0028, 0.028, 0.27, 2.5]}, "c": {"300 K": [0.015, 0.15, 1.5, 15], "600 K": [0.014, 0.14, 1.4, 13], "900 K": [0.012, 0.12, 1.2, 11]}}, "fermi_level_below_the_valence_band_top_eV": {"300 K": [-0.16, -0.1, -0.04, 0.04], "600 K": [-0.36, -0.24, -0.12, 0.02], "900 K": [-0.58, -0.4, -0.22, -0.03]}, "conductivity_mass_in_electron_masses": {"300 K": [3.5, 3.5, 3.5, 3.8], "600 K": [4.1, 4.1, 4.1, 4.4], "900 K": [4.9, 4.9, 5.0, 5.4]}, "seebeck_mass_in_electron_masses": {"300 K": [5.2, 5.2, 5.1, 4.1], "600 K": [3.9, 3.9, 3.9, 3.5], "900 K": [3.4, 3.4, 3.3, 3.1]}, "highest_power_factor_over_relaxation_time_1e10_W_per_m_K2_s": {"300 K": 11, "600 K": 18, "900 K": 20}, "doping_at_that_power_factor_per_cm3": {"300 K": 5e+20, "600 K": 8e+20, "900 K": 1e+21}, "seebeck_coefficient_at_that_power_factor_microvolt_per_K": {"300 K": 177, "600 K": 184, "900 K": 196}, "gap_of_these_bands_eV": 5.73}, "structure": {"cell": {"a": 6.614, "c": 9.902}, "sites": [["Sr", "2a", 0, 0, 0], ["Sn", "2c", "1/3", "2/3", 0], ["Si", "6k", 0.4379, 0.0497, 0.25], ["O", "6k", 0.4157, 0.2852, 0.25], ["O", "12l", 0.0873, 0.3969, 0.1135]], "relaxed_in": "r²SCAN", "starting_structure": "a guess, made by putting other elements into another crystal's structure, and relaxing or resizing it with learned potentials"}, "ground_state": {"method": "r²SCAN", "program": "dft", "energy_above_hull_meV_per_atom": 0, "magnetic_order": "none"}, "notes_on_the_results": {"notes": ["The bands are r²SCAN's, corrected by a fit to HSE06's own levels at 36 k-points. Near the edges the fit misses a point that is left out of it by about 2 meV, on average.", "The bands have a gap of 5.73 eV, against a gap of 4.57 eV in r²SCAN with spin–orbit coupling.", "Within 0.3 eV of their top, the valence bands have maxima at K (one valley, in one spin–orbit branch), at M (one valley, in one spin–orbit branch), at K (2 valleys, in one spin–orbit branch, 0.16 eV lower), at K (2 valleys, in one spin–orbit branch, 0.17 eV lower) and further off at other points. Valleys with a barrier of under 15 meV between them count as one. Where the coupling parts the spins, a valley that is named for a point may lie beside it. Where two bands cross, the interpolation can make the crossing look like a valley.", "The sums count the calculated bands' states within 1.2 eV of the band edges, with BoltzTraP2's limit on the Fermi function's argument (fd._FD_XMAX) set to 60. For the second set, our script finds the mean squared velocity at each energy in bins of 0.005 meV, on up to eight randomly shifted k-meshes.", "BoltzTraP2 interpolated the bands from 180 k-points that symmetry leaves distinct, and misses further points near the edges by about 1 meV. The crystal's lattice planes lie up to 9.9 Å apart, so each k-point near a band edge was put on a line of 16 across the zone, at right angles to those planes. As a check, the sums were repeated with lines of half as many, and with a Fourier series that is smoother from one line to the next, each time with other random shifts. That changes the given tables of Seebeck coefficients and conductivities by 5% or less, with a coefficient's size taken as at least 86 μV/K and at most 500.", "The highest power factor is sought among the dopings of 10¹⁷ to 10²¹ per cm³ that give the coefficient the carriers' own sign, and leave the Fermi level within 0.5 eV of the gap. At 900 K it is still rising at one of those limits."]}, "run_times": {"this_property": ["r²SCAN+SOC single point with band energies, 6 runs (28 atoms, 48 k-points): from 18 s (bands at 4 k-points) to 93 s (bands at 47 k-points) on 16 vCPUs (AMD EPYC), summing to 4.2 min.", "Gaussian-process model of a hybrid's correction to the bands, 3 runs: 1 s each on 4 vCPUs (AMD EPYC), summing to 3 s.", "HSE06+SOC single point with band energies, 5 runs (28 atoms, 18 k-points, bands at 6 k-points, light settings): 3.1 to 8.8 min each on 32 vCPUs, summing to 22 min.", "r²SCAN+SOC single point with band energies, 2 runs (28 atoms, 48 k-points): 79 s (bands at 54 k-points) and 2.5 min (bands at 55 k-points) on 16 vCPUs (Intel Xeon).", "BoltzTraP2, band interpolation and Boltzmann transport, 3 runs (28 atoms, 30 bands): from 39 s to 45 s (both of those: 180 irreducible k-points) on 4 vCPUs (AMD EPYC), summing to 2.1 min.", "BoltzTraP2, band interpolation and search for valleys (28 atoms, 30 bands, 77 irreducible k-points): 3 s on 4 vCPUs (AMD EPYC).", "Together these used 14 vCPU-hours."]}}